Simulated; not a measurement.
{"formula": "C28H26N4O6", "space_group": "P-1", "property": "orbital make-up of the electronic states", "method": {"name": "r²SCAN+rVV10, with Löwdin's projections of the states", "program": "our DFT code", "known_error": "In our tests on 61 crystals, our DFT code and VASP agreed within 0.05 eV on a centre and 1 point on a share nine times in ten, but another choice of orbitals often changes a share by 10 to 60% of itself, and typically moves a centre by 0.1 eV, or by 0.3 for an early metal's d and 0.7 for a metal's p."}, "notes": ["Our DFT code projects the states on free atoms' orbitals, made orthogonal by Löwdin's method, and our own script averages over energy, so counts and shares are approximate.", "A shell's centre is the mean energy of the middle 80% of its filled states, over all its element's atoms, and its marks are the means around their 10% and 90% points. Its count includes its share of the bonds, so a formally empty shell has one too.", "Energies are from the valence-band top, and states are counted down to −12 eV. A shell may have gaps between its marks, so its centre is a mean and needn't be a level. Weight in a distant band can pull a mark far out, and the centre too.", "The shares of the highest filled and the lowest empty state are means over any states that are degenerate with them. Those within 0.3 eV can differ, since a flatter band nearby can outweigh that state.", "The rest of the states lies in shells that aren't named, such as most elements' outer s, or in no orbital, as between the atoms.", "The remaining notes are on the crystal's structure and ground state.", "In a crystal of molecules, the gap in r²SCAN+rVV10 was typically 35 to 45% narrower than by G₀W₀ in our tests."], "caution": "Some of these results are doubtful; see the notes after them.", "values": {"filled_shells": {"C 2p": {"electrons_per_atom": 2.7, "centre_eV": -4.99, "lower_mark_eV": -9.6, "upper_mark_eV": -1.0}, "H 1s": {"electrons_per_atom": 0.6, "centre_eV": -6.63, "lower_mark_eV": -10.1, "upper_mark_eV": -3.4}, "O 2p": {"electrons_per_atom": 4.7, "centre_eV": -3.62, "lower_mark_eV": -7.6, "upper_mark_eV": -1.3}, "N 2p": {"electrons_per_atom": 3.7, "centre_eV": -6.94, "lower_mark_eV": -10.1, "upper_mark_eV": -1.9}}, "shares_within_0.3_eV_of_the_valence_band_top_percent": {"C 2p": 97, "H 1s": 1, "O 2p": 1, "the rest": 1}, "shares_within_0.3_eV_of_the_conduction_band_bottom_percent": {"C 2p": 47, "O 2p": 24, "N 2p": 22, "H 1s": 2, "the rest": 5}, "shares_of_the_highest_filled_state_percent": {"C 2p": 98, "H 1s": 1, "O 2p": 1, "the rest": 1}, "shares_of_the_lowest_empty_state_percent": {"C 2p": 48, "O 2p": 23, "N 2p": 21, "H 1s": 3, "the rest": 6}}, "structure": {"cell": {"a": 4.912, "b": 9.764, "c": 13.383, "alpha": 85.85, "beta": 82.58, "gamma": 85.65}, "sites": [["C", "2i", 0.0313, 0.4439, 0.0401], ["C", "2i", 0.0638, 0.2668, 0.6227], ["C", "2i", 0.0734, 0.1548, 0.112], ["C", "2i", 0.1458, 0.7368, 0.846], ["C", "2i", 0.1157, 0.7415, 0.4505], ["C", "2i", 0.1591, 0.392, 0.645], ["C", "2i", 0.1487, 0.1452, 0.6758], ["C", "2i", 0.2711, 0.7619, 0.5109], ["C", "2i", 0.3328, 0.3938, 0.7185], ["C", "2i", 0.3211, 0.1486, 0.7496], ["C", "2i", 0.388, 0.7188, 0.1516], ["C", "2i", 0.4056, 0.1826, 0.364], ["C", "2i", 0.416, 0.2726, 0.772], ["C", "2i", 0.4412, 0.7888, 0.5775], ["H", "2i", 0.0848, 0.702, 0.7769], ["H", "2i", 0.0974, 0.4867, 0.604], ["H", "2i", 0.0778, 0.0482, 0.6589], ["H", "2i", 0.1826, 0.6995, 0.1897], ["H", "2i", 0.2035, 0.8402, 0.0405], ["H", "2i", 0.3415, 0.7843, 0.8262], ["H", "2i", 0.2815, 0.1538, 0.3096], ["H", "2i", 0.3745, 0.5947, 0.9392], ["H", "2i", 0.308, 0.9345, 0.1248], ["H", "2i", 0.4089, 0.4908, 0.7338], ["H", "2i", 0.3832, 0.0523, 0.7884], ["H", "2i", 0.4537, 0.6333, 0.1041], ["H", "2i", 0.452, 0.1402, 0.9605], ["O", "2i", 0.1049, 0.1403, 0.0183], ["O", "2i", 0.2031, 0.0853, 0.1753], ["O", "2i", 0.2657, 0.4184, 0.0637], ["N", "2i", 0.1845, 0.623, 0.9187], ["N", "2i", 0.362, 0.8455, 0.0846]], "relaxed_in": "r²SCAN+rVV10", "starting_structure": "a measured one from the Crystallography Open Database"}, "ground_state": {"method": "r²SCAN+rVV10", "program": "our DFT code", "energy_above_hull_meV_per_atom": 273, "magnetic_order": "none"}, "notes_on_the_results": {"notes": ["What a shell has below the lowest energy that is counted, as in the 2s bands of N, O and F, is left out, so its count can be short. That limit may run through a band here, so the marks and centres of H 1s and N 2p may depend on it.", "The remaining notes are on the crystal's structure and ground state.", "Its volume ends 6% smaller than in the measured structure from which it began. The calculation leaves out thermal and zero-point expansion."]}, "run_times": {"this_property": ["Our DFT code, r²SCAN+rVV10 single point with density of states (64 atoms, 45 k-points, 360-point k-mesh for the density of states): 2.6 min on 16 vCPUs (AMD EPYC)."]}}